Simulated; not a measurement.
{"material": "amorphous Y₂O₃", "defect": "Yb in place of Y", "method": "These results are calculated by density functional theory, in the hybrid HSE06 unless a key names another functional. The film is modelled by 6 periodic cells, with no surface, which were chosen from 12 for a low energy and a wide gap. First the learned potential PET-MAD-S 1.6 quenched them from the melt at about 600 K/ps, with springs to keep hot anions from pairing. r²SCAN then aged each by keeping whichever of over 100 local disturbances lowered it, and r²SCAN+rVV10 relaxed it to zero stress. Plain r²SCAN then relaxed its atoms once more. Each site is a random Y atom of a cell. The film only relaxes about the defect, and isn't melted or annealed with it, so an impurity that was there during growth may be bonded otherwise. Our plane-wave PAW DFT code relaxed each charge at fixed volume and spin, first in r²SCAN (500 eV) from distorted starts and from the neighbouring charges' structures, and then in HSE06 (450 eV) from the best of those, at the k-point (¼, ¼, ¼), with Γ too for the band edges. Spin–orbit coupling and zero-point motion are left out. Charged cells have Kumagai and Oba's correction, and vertical levels that of Gake et al., both in our own code, with the film's dielectric constants from perturbation theory in r²SCAN, at Γ in one to three of its cells.", "known_error": "In our tests, mostly on vacancies, H and main-group guests in oxides and nitrides, a site's thermodynamic level in HSE06 moved by 0.05 eV in VASP at the same structures (root mean square), by 0.2 in a cell four times as large, and by 0.2 with 60% more starts, which moved a mean of six sites by 0.1. Most hardly moved, and a few by 1 eV or more. Those starts moved HSE06's vertical levels by 0.4 eV, and formation energies in both HSE06 and r²SCAN by 0.2, apart from two sites in Si₃N₄. Where we compared them, HSE06's gaps of such cells lay from about 1.5 eV under measured ones (SiO₂ and AlN) to about 1 over (Nb₂O₅), so whether a level near an edge is in a real film's gap isn't settled.", "check_against_measurements": "In HSE06, eleven vertical levels in amorphous oxides were 0.9 eV from measured absorption, photoemission and detrapping energies (root mean square), which misses our bar of 0.6, though an absorption also has the attraction that these leave out. The error in a change was 1.2 eV, against 2.1 for predicting none. HSE06's thermodynamic levels in two silicate glasses failed against redox potentials in melts: under 80% of pairs were in order, and changes were worse than predicting none. A melt compensates each charge and these cells don't, and the errors follow the defect's charge, by about 1 eV for each unit.", "warnings": ["Where a relaxed state has an unpaired hole on the film's anions, its spin was only tried parallel to the 4f shell's."], "definitions": "A level is the Fermi level at which two relaxed charges are equal in energy, whatever barrier lies between them. A vertical level keeps the atoms of its first charge, and has no attraction between electron and hole. Each method's edges are its own highest filled and lowest empty levels of the same cell with nothing added. They can be tail states, and they and the film's own traps can lie on the miscoordinated atoms that a fast quench leaves. U is the level at which a charge gains an electron less that at which it loses one. It is given only at sites where every carrier is on or beside the defect, and the spin on the Yb changes in both steps with no bond between anions made or broken, so its mean needn't be the difference of the mean levels. A carrier counts as spread if under about half of it lies in a sphere of 15 atoms' volume. So small a cell can't hold a shallow, hydrogen-like state. A state with no unpaired electron is spin-restricted. Each method has its own state of each charge, which is the lowest that it found, except that one with a spread carrier has to be 0.7 eV lower to count, and one with a carrier trapped elsewhere 0.5 eV. Charges that weren't tried can be lower, as the film itself can trap further carriers. A bond is any contact within 0.45 Å of the covalent radii's sum that no third atom bridges at over 80°. Formation energies have the Fermi level at the method's own valence edge, and exchange atoms with fcc Yb and hcp Y. They leave out what the glass itself gained, where undoing the defect shows a gain. If the Yb held all the change, its formal valence would be the charge plus 3. An atom's spin or share is that in its Voronoi cell.", "charges_tried": ["+1", "0", "−1"], "site": "4 of 6", "place_angstrom": [10.78, 4.19, 3.5], "bonds_of_the_Y_that_was_there_in_r2scan": "O at 2.15, O at 2.23, O at 2.26, O at 2.35, O at 2.36, O at 2.44 Å", "the_host_cells_atoms_by_number_of_bonds_in_r2scan": {"O": {"3": 7, "4": 48, "5": 8}, "Y": {"5": 6, "6": 29, "7": 7}}, "structure_before_relaxing_made_from_the_r2scan_host": {"lattice_angstrom": [[11.594, -0.158, -0.03], [-0.158, 11.712, -0.091], [-0.03, -0.091, 11.628]], "positions_angstrom": {"O1": [4.39, 6.68, 3.9], "O2": [10.88, 5.79, 2.07], "O3": [1.93, 5.05, 7.48], "O4": [9.68, 0.1, 11.37], "O5": [0.72, 8.98, 9.62], "O6": [5.37, 1.79, 9.56], "O7": [0.29, 10.9, 3.52], "O8": [0.18, 8.76, 1.19], "O9": [7.73, 2.77, 11.01], "O10": [10.01, 2.57, 5.03], "O11": [1.14, 5.57, 4.32], "O12": [6.66, 1.87, 1.87], "O13": [0.48, 2.6, 2.66], "O14": [7.68, 0.02, 6.76], "O15": [8.54, 6.79, 9.41], "O16": [3.58, 3.66, 2.06], "O17": [2.38, 5.71, 10.26], "O18": [1.54, 11.53, 9.18], "O19": [6.56, 8.72, 9.88], "O20": [8.72, 8.84, 0.97], "O21": [1.76, 1.7, 5.58], "O22": [1.97, 10.77, 6.44], "O23": [4.76, 10.24, 6.23], "O24": [10.82, 11.15, 5.95], "O25": [6.28, 10.77, 0.53], "O26": [9.21, 3.2, 2.23], "O27": [9.63, 9.56, 9.36], "O28": [0.84, 0.33, 0.73], "O29": [6.23, 0.5, 4.26], "O30": [7.48, 0.05, 9.66], "O31": [5.68, 4.64, 11.5], "O32": [7.42, 6.74, 3.65], "O33": [5.56, 7.8, 0.81], "O34": [5.82, 6.02, 9.13], "O35": [4.19, 10.88, 9.27], "O36": [10.77, 8.25, 3.87], "O37": [3.43, 8.11, 9.63], "O38": [5.31, 9.52, 3.33], "O39": [3.22, 0.29, 3.03], "O40": [2.27, 8.83, 3.68], "O41": [8.28, 9.53, 3.79], "O42": [7.39, 3.72, 4.83], "O43": [11.19, 6.35, 10.61], "O44": [7.76, 6.03, 6.47], "O45": [10.81, 8.04, 6.69], "O46": [4.17, 4.03, 8.59], "O47": [10.67, 3.0, 10.52], "O48": [2.32, 2.97, 11.19], "O49": [10.62, 0.36, 8.65], "O50": [9.75, 0.49, 2.88], "O51": [7.94, 8.93, 6.53], "O52": [10.19, 5.5, 5.2], "O53": [8.29, 3.45, 8.44], "O54": [8.42, 5.64, 0.22], "O55": [2.51, 6.45, 1.53], "O56": [10.79, 5.18, 8.13], "O57": [5.07, 7.06, 6.66], "O58": [4.27, 4.22, 5.29], "O59": [1.73, 2.42, 8.47], "O60": [4.15, 0.89, 0.37], "O61": [2.11, 7.94, 6.68], "O62": [3.02, 9.3, 0.65], "O63": [4.23, 1.31, 7.05], "Y64": [3.68, 6.21, 8.37], "Y65": [5.33, 0.02, 2.38], "Y66": [9.11, 1.6, 9.6], "Y67": [3.55, 0.23, 5.35], "Y68": [3.92, 8.02, 2.21], "Y69": [0.77, 7.26, 2.89], "Y70": [1.0, 4.16, 9.49], "Y71": [9.22, 10.59, 7.34], "Y72": [4.72, 9.48, 10.86], "Y73": [3.13, 3.23, 6.86], "Y74": [3.54, 4.79, 0.21], "Y75": [6.14, 3.82, 9.36], "Y76": [6.92, 7.51, 7.88], "Y77": [3.85, 8.34, 5.41], "Y78": [7.03, 8.42, 2.4], "Y79": [6.1, 5.54, 5.08], "Y80": [0.47, 6.19, 6.41], "Y81": [2.49, 9.68, 8.36], "Y82": [11.37, 10.82, 10.29], "Y83": [10.52, 1.73, 1.11], "Y84": [9.99, 10.01, 2.58], "Y85": [6.73, 6.69, 10.93], "Y86": [9.45, 4.77, 9.9], "Y87": [1.67, 7.62, 11.09], "Y88": [0.85, 0.73, 7.45], "Y89": [3.23, 1.34, 9.87], "Y90": [10.04, 7.06, 0.66], "Y91": [11.47, 1.03, 4.34], "Y92": [8.06, 10.09, 10.83], "Y93": [8.01, 1.88, 3.8], "Y94": [0.48, 9.55, 5.36], "Y95": [1.67, 10.49, 1.93], "Y96": [2.44, 1.93, 1.51], "Y97": [6.29, 1.05, 11.37], "Y98": [8.94, 4.13, 6.38], "Y99": [6.71, 10.37, 5.14], "Y100": [7.39, 3.91, 1.21], "Y101": [3.11, 4.91, 3.69], "Y102": [10.52, 7.62, 8.84], "Y103": [9.03, 7.47, 5.1], "Y104": [5.82, 0.15, 8.03], "Yb105": [10.78, 4.19, 3.5]}}, "gap_in_hse06_ev": 5.15, "gap_in_r2scan_ev": 4.18, "levels": [{"charges": "+1/0", "above_valence_edge_in_hse06_ev": 0.88, "below_conduction_edge_in_hse06_ev": 4.27, "above_valence_edge_in_r2scan_ev": 0.23, "notes_on_hse06": ["Here a carrier lies mainly on the film's atoms beyond the defect's first neighbours at charge +1, in a trap that the film has anyway or that the defect made."]}, {"charges": "0/−1", "above_valence_edge_in_hse06_ev": 4.55, "below_conduction_edge_in_hse06_ev": 0.6, "above_valence_edge_in_r2scan_ev": 3.27}], "vertical_levels": [{"from_charge": "0", "to_charge": "−1", "above_valence_edge_in_hse06_ev": 5.65, "below_conduction_edge_in_hse06_ev": -0.5, "notes_on_hse06": ["Here it lies within the conduction band."]}, {"from_charge": "−1", "to_charge": "0", "above_valence_edge_in_hse06_ev": 3.33, "below_conduction_edge_in_hse06_ev": 1.82}], "states_in_hse06": [{"charge": "+1", "unpaired_electrons": 2, "carriers": "some trapped elsewhere in the film", "lowest_of_the_charges_tried_at_fermi_levels": "below 0.88 eV", "formation_energy_in_r2scan_ev": 0.83, "correction_included_in_hse06_ev": 0.13, "bonds_of_the_added_Yb": "O at 2.12, O at 2.21, O at 2.25, O at 2.32, O at 2.33, O at 2.41 Å", "atoms_with_most_spin": [{"atom": "Yb105", "spin": 0.98}, {"atom": "O46", "spin": 0.66, "from_the_added_atom_angstrom": 7.1, "bonds": "Y at 2.16, Y at 2.27, Y at 2.31 Å"}, {"atom": "O34", "spin": 0.29, "from_the_added_atom_angstrom": 7.7, "bonds": "Y at 2.19, Y at 2.28, Y at 2.30, Y at 2.35 Å"}], "other_minima": [{"uncorrected_energy_over_this_in_hse06_ev": 0.66, "unpaired_electrons": 2, "carriers": "on or beside the defect"}], "unpaired_electrons_tried_in_either_method": [2], "starts": {"HSE06": 3, "r²SCAN": 8}, "failed_starts_in_either_method": {"It passed its time limit.": 1}, "largest_force_ev_per_angstrom": 0.032, "relaxed_positions_of_atoms_that_moved_over_0.15_angstrom": {"O29": [6.37, 0.45, 4.19], "O46": [4.45, 4.26, 8.38], "O59": [1.92, 2.38, 8.5], "O61": [2.26, 7.83, 6.83], "O63": [4.37, 1.35, 6.87], "Y64": [3.56, 6.35, 8.27], "Y75": [6.28, 3.75, 9.41], "Y89": [3.18, 1.22, 10.02]}}, {"charge": "0", "unpaired_electrons": 1, "carriers": "on or beside the defect", "lowest_of_the_charges_tried_at_fermi_levels": "above 0.88 eV and below 4.55 eV", "formation_energy_in_r2scan_ev": 1.06, "bonds_of_the_added_Yb": "O at 2.12, O at 2.21, O at 2.24, O at 2.33, O at 2.34, O at 2.40 Å", "atoms_with_most_spin": [{"atom": "Yb105", "spin": 0.98}], "unpaired_electrons_tried_in_either_method": [1], "starts": {"HSE06": 1, "r²SCAN": 10}, "largest_force_ev_per_angstrom": 0.052, "relaxed_positions_of_atoms_that_moved_over_0.15_angstrom": {"O29": [6.38, 0.46, 4.18], "O46": [4.25, 4.08, 8.46]}}, {"charge": "−1", "unpaired_electrons": 0, "carriers": "on or beside the defect", "lowest_of_the_charges_tried_at_fermi_levels": "above 4.55 eV", "formation_energy_in_r2scan_ev": 4.32, "correction_included_in_hse06_ev": 0.07, "bonds_of_the_added_Yb": "O at 2.21, O at 2.32, O at 2.37, O at 2.45, O at 2.52, O at 2.58 Å", "unpaired_electrons_tried_in_either_method": [0], "starts": {"HSE06": 1, "r²SCAN": 10}, "largest_force_ev_per_angstrom": 0.018, "relaxed_positions_of_atoms_that_moved_over_0.15_angstrom": {"O10": [9.91, 2.45, 5.08], "O11": [1.22, 5.7, 4.38], "O29": [6.4, 0.45, 4.16], "O46": [4.3, 4.11, 8.38], "O63": [4.32, 1.31, 6.87]}}]}